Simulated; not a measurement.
{"formula": "Li6AsS5At", "space_group": "P1", "property": "electric field gradients and quadrupole couplings", "method": {"name": "r²SCAN", "program": "dft", "known_error": "In our tests on 74 crystals, 83 quadrupole couplings of various elements lay typically 10% from the measured ones, and within 25% four times in five, though small ones can be far off."}, "notes": ["The gradients are for atoms at rest. Vzz is the tensor's principal value of largest size. A coupling is the size of eQVzz/h, for the isotope's tabulated quadrupole moment Q (Stone, IAEA, INDC(NDS)-0833, 2021). A site's number counts its element's sites in the structure's order.", "Spin–orbit coupling is left out, which can move the gradients at and beside At. In our tests it moved some heavy elements' by next to nothing, and Bi's in Bi₂Se₃ by over half.", "We haven't compared a gradient at At with measurement, so the known error doesn't cover it.", "The remaining notes are on the crystal's structure and ground state.", "Nearly all the compounds of At from which the hull is built are copies of like elements' compounds, so a missing competing phase is likelier than usual.", "Spin–orbit coupling, left out unless a result names it, is strong in At. In our r²SCAN tests it raised four astatides' formation energies by 0.2 eV per At atom, lowered KAtF₄'s by as much, and narrowed the astatides' gaps by up to 0.9 eV.", "The gap in r²SCAN is typically 20 to 30% too narrow, by our tests.", "With spin–orbit coupling a gap in r²SCAN is usually too narrow, so it needn't be nearer the real one than the gap without."], "caution": "Some of these results are doubtful; see the notes after them.", "structure": {"cell": {"a": 7.22, "b": 7.283, "c": 7.275, "alpha": 60.8, "beta": 60.71, "gamma": 60.24}, "sites": [["Li", "1a", 0, 0, 0], ["Li", "1a", 0.0046, 0.5397, 0.6105], ["Li", "1a", 0.4836, 0.5571, 0.6197], ["Li", "1a", 0.4902, 0.1467, 0.0083], ["Li", "1a", 0.6214, 0.5331, 0.0196], ["Li", "1a", 0.9863, 0.179, 0.4768], ["As", "1a", 0.5263, 0.0639, 0.5312], ["S", "1a", 0.3937, 0.9521, 0.4078], ["S", "1a", 0.408, 0.4273, 0.4147], ["S", "1a", 0.4062, 0.9387, 0.8929], ["S", "1a", 0.7721, 0.3179, 0.7842], ["S", "1a", 0.8921, 0.9425, 0.4037], ["At", "1a", 0.0354, 0.5556, 0.0194]], "relaxed_in": "r²SCAN", "starting_structure": "a guess, made by putting other elements into another crystal's structure, with its cell estimated from like compounds, by learned potentials and a fit to DFT's volumes"}, "values": {"sites": {"Li1": {"Vzz_1e21_V_per_m2": -0.121, "asymmetry": 0.82, "isotope": "7Li", "quadrupole_coupling_size_MHz": 0.117, "highest_NQR_line_MHz": 0.065}, "Li2": {"Vzz_1e21_V_per_m2": 0.158, "asymmetry": 0.81, "isotope": "7Li", "quadrupole_coupling_size_MHz": 0.153, "highest_NQR_line_MHz": 0.084}, "Li3": {"Vzz_1e21_V_per_m2": 0.148, "asymmetry": 0.99, "isotope": "7Li", "quadrupole_coupling_size_MHz": 0.143, "highest_NQR_line_MHz": 0.083}, "Li4": {"Vzz_1e21_V_per_m2": 0.157, "asymmetry": 0.81, "isotope": "7Li", "quadrupole_coupling_size_MHz": 0.152, "highest_NQR_line_MHz": 0.084}, "Li5": {"Vzz_1e21_V_per_m2": 0.134, "asymmetry": 0.92, "isotope": "7Li", "quadrupole_coupling_size_MHz": 0.129, "highest_NQR_line_MHz": 0.073}, "Li6": {"Vzz_1e21_V_per_m2": -0.138, "asymmetry": 0.81, "isotope": "7Li", "quadrupole_coupling_size_MHz": 0.133, "highest_NQR_line_MHz": 0.074}, "As": {"Vzz_1e21_V_per_m2": -0.52, "asymmetry": 0.98, "isotope": "75As", "quadrupole_coupling_size_MHz": 3.89, "highest_NQR_line_MHz": 2.24}, "S1": {"Vzz_1e21_V_per_m2": 22.3, "asymmetry": 0.05, "isotope": "33S", "quadrupole_coupling_size_MHz": 37.4, "highest_NQR_line_MHz": 18.7}, "S2": {"Vzz_1e21_V_per_m2": 22.2, "asymmetry": 0.05, "isotope": "33S", "quadrupole_coupling_size_MHz": 37.3, "highest_NQR_line_MHz": 18.7}, "S3": {"Vzz_1e21_V_per_m2": 22.6, "asymmetry": 0.01, "isotope": "33S", "quadrupole_coupling_size_MHz": 37.8, "highest_NQR_line_MHz": 18.9}, "S4": {"Vzz_1e21_V_per_m2": 0.28, "asymmetry": 0.34, "isotope": "33S", "quadrupole_coupling_size_MHz": 0.468, "highest_NQR_line_MHz": 0.238}, "S5": {"Vzz_1e21_V_per_m2": 22.5, "asymmetry": 0.01, "isotope": "33S", "quadrupole_coupling_size_MHz": 37.8, "highest_NQR_line_MHz": 18.9}, "At": {"Vzz_1e21_V_per_m2": 4.13, "asymmetry": 0.69}}}, "ground_state": {"method": "r²SCAN", "program": "dft", "energy_above_hull_meV_per_atom": 0, "magnetic_order": "none"}, "notes_on_the_results": {"notes": ["By Löwdin's projections, As's p orbital along the axis of Vzz holds 0.91 electrons, and the two across it 0.91 each on average. These counts move charge from anions to cations, so they compare only between sites with like neighbours, and to about 0.03 electron. In our tests an imbalance of under 0.2 electron followed the gradient poorly.", "Where the asymmetry is near 1, Vzz's sign and axis say little."]}, "run_times": {"this_property": ["r²SCAN single point with electric field gradients (13 atoms, 5×5×5 k-mesh): 14 s on 16 vCPUs (Intel Xeon).", "r²SCAN single point (13 atoms, 5×5×5 k-mesh): 18 s on 16 vCPUs (Intel Xeon).", "Together these used 8.5 vCPU-minutes."]}}